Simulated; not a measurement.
{"formula": "Fe(PO4)F", "space_group": "C2/c", "property": "Bader charges", "method": {"name": "r²SCAN+U (U = 2.5 eV on Fe), with Bader's analysis of the density", "program": "our DFT code", "known_error": "In our tests on over 100 crystals, our DFT code's and VASP's mean charges of an element differed by 0.01 e in the median, and by about 0.3 e at most, in perchlorates, where our DFT code's match a calculation with all the electrons."}, "notes": ["Sites are numbered by element in the order of the structure's list, and are given only where an element's atoms differ by 0.05 e or more.", "A Bader charge is not an oxidation state: in a salt it's usually smaller, and in an alloy it also counts how the atoms share the space.", "Our own script averages the atoms' charges, and gives any maximum of the density on a bond between two like atoms of a non-metal or metalloid to those atoms.", "Electrons between the atoms, as in an electride, count as an atom's unless the density has a maximum there.", "The remaining notes are on the crystal's structure and ground state.", "r²SCAN+U can choose the wrong magnetic order, or give one to a crystal that really has none."], "caution": "The crystal's structure or ground state is in some doubt; see the notes after the results.", "structure": {"cell": {"a": 7.258, "b": 7.396, "c": 7.199, "beta": 118.28}, "sites": [["Fe", "4c", 0.25, 0.25, 0], ["P", "4e", 0, 0.1111, 0.25], ["O", "8f", 0.0935, 0.2473, 0.1555], ["O", "8f", 0.1721, 0.0018, 0.9214], ["F", "4e", 0, 0.6687, 0.25]], "relaxed_in": "r²SCAN+U (U = 2.5 eV on Fe)", "starting_structure": "a calculated one from the Alexandria database"}, "values": {"mean_charges_e": {"Fe": 2.13, "P": 3.89, "O": -1.33, "F": -0.72}, "charges_of_unlike_sites_e": {"O1": -1.25, "O2": -1.4}, "mean_basin_volumes_Å3": {"Fe": 7.0, "P": 2.8, "O": 15.3, "F": 14.1}}, "ground_state": {"method": "r²SCAN+U", "program": "our DFT code", "energy_above_hull_meV_per_atom": 144, "magnetic_order": "antiferromagnetic"}, "notes_on_the_results": {"notes": ["The remaining notes are on the crystal's structure and ground state.", "In its magnetic order, a distortion shifts atoms by up to 0.03 Å, which is averaged out in the structure that is given.", "The crystal comes out as a metal with its U, which suits insulators: a U favours moments, and an order of charges or orbitals that would open a gap can be missed."]}, "run_times": {"this_property": ["Our DFT code, r²SCAN+U single point with Bader charges (28 atoms, 288 k-points, spin-polarised): 3.0 min on 16 vCPUs (AMD EPYC)."]}}